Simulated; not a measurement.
{"formula": "C16H16ClNO3", "space_group": "P2_1", "property": "spin–orbit splittings at the band edges", "method": {"name": "r²SCAN with spin–orbit coupling", "program": "dft", "known_error": "In our tests on 11 semiconductors with no atom heavier than tellurium, r²SCAN's split-off energies were typically 5% under the measured ones (in Carrier and Wei, arXiv:cond-mat/0403409), while its gaps are usually too narrow, and its spin splittings have had only one test against measurement (Sakano et al., arXiv:1205.3005)."}, "notes": ["The bands, and so the gap, were made self-consistent with spin–orbit coupling, with no atom moved.", "Coordinates of k are in the reciprocal axes of the conventional cell.", "The remaining notes are on the crystal's structure and ground state.", "In a crystal of molecules, the gap in r²SCAN+rVV10 was typically 35 to 45% narrower than by G₀W₀ in our tests."], "values": {"r²SCAN_gap_without_the_coupling_eV": 2.64, "r²SCAN_gap_with_the_coupling_eV": 2.63, "valence_top_at": "Γ", "conduction_bottom_at": "near k = (0.08, 0, −0.5)", "valence_spin_splitting_meV": 0, "valence_spin_splitting_coefficient_α_eV_Å": "under 0.05", "conduction_spin_splitting_meV": 0}, "structure": {"cell": {"a": 7.23, "b": 7.865, "c": 12.72, "beta": 104.88}, "sites": [["C", "2a", 0.0155, 0, 0.1282], ["C", "2a", 0.0444, 0.482, 0.9851], ["C", "2a", 0.0955, 0.5893, 0.8148], ["C", "2a", 0.1781, 0.4632, 0.2132], ["C", "2a", 0.1965, 0.9224, 0.1845], ["C", "2a", 0.2166, 0.5544, 0.0424], ["C", "2a", 0.2217, 0.1853, 0.5643], ["C", "2a", 0.2397, 0.2672, 0.6632], ["C", "2a", 0.266, 0.6634, 0.8723], ["C", "2a", 0.3208, 0.7948, 0.715], ["C", "2a", 0.3263, 0.6472, 0.9861], ["C", "2a", 0.3384, 0.1472, 0.9572], ["C", "2a", 0.3685, 0.1872, 0.512], ["C", "2a", 0.4113, 0.346, 0.7129], ["C", "2a", 0.435, 0.8438, 0.3354], ["C", "2a", 0.4611, 0.7681, 0.4379], ["H", "2a", 0.0422, 0.9081, 0.9737], ["H", "2a", 0.0453, 0.5989, 0.7272], ["H", "2a", 0.0344, 0.5183, 0.1973], ["H", "2a", 0.1195, 0.2711, 0.6995], ["H", "2a", 0.1668, 0.3271, 0.1953], ["H", "2a", 0.1789, 0.8534, 0.6956], ["H", "2a", 0.2525, 0.4837, 0.2982], ["H", "2a", 0.2253, 0.2221, 0.9044], ["H", "2a", 0.2781, 0.8645, 0.1324], ["H", "2a", 0.3161, 0.6803, 0.6658], ["H", "2a", 0.3179, 0.1461, 0.0393], ["H", "2a", 0.348, 0.1251, 0.4338], ["H", "2a", 0.3388, 0.0175, 0.9264], ["H", "2a", 0.343, 0.7707, 0.476], ["H", "2a", 0.424, 0.8851, 0.6988], ["H", "2a", 0.4261, 0.4096, 0.7901], ["O", "2a", 0.2894, 0.5466, 0.1513], ["O", "2a", 0.3847, 0.7559, 0.828], ["O", "2a", 0.4854, 0.7301, 0.0433], ["N", "2a", 0.2571, 0.9182, 0.2886], ["Cl", "2a", 0.0111, 0.0762, 0.5055]], "relaxed_in": "r²SCAN+rVV10", "starting_structure": "a measured one from the Crystallography Open Database"}, "ground_state": {"method": "r²SCAN+rVV10", "program": "dft", "energy_above_hull_meV_per_atom": 280, "magnetic_order": "none"}, "notes_on_the_results": {"notes": ["Without the coupling, neither edge is a threefold level that lies clear of the other bands, so no split-off energy is given.", "Spins at the valence edge: the band's two branches lie within 1 meV of each other. Near Γ they have no splitting that is linear in k, or one with a coefficient under 0.05 eV Å. The fit gives about 0.005, which is too small to be resolved here.", "Spins at the conduction edge: the band's two branches lie within 1 meV of each other. The edge lies 0.075 Å⁻¹ from the zone-boundary point k = (0, 0, 0.5), where time reversal makes them meet, and 7.8 meV lower than the band there. That is more than the splitting, so the edge has been moved by something else, and no linear coefficient describes it.", "The remaining notes are on the crystal's structure and ground state.", "Its volume ends 5% smaller than in the measured structure from which it began. The calculation leaves out thermal and zero-point expansion."]}, "run_times": {"this_property": ["r²SCAN single point, 2 runs (74 atoms): 11 s (18 k-points) and 40 s (60 k-points) on 16 vCPUs (Intel Xeon).", "r²SCAN single point with band energies, 3 runs (74 atoms, 18 k-points): from 18 s (bands at 11 k-points) to 26 s (bands at 42 k-points) on 16 vCPUs (Intel Xeon), summing to 64 s.", "r²SCAN+SOC single point with band energies (74 atoms, 18 k-points, with a search for the band edges over many further k-points): 3.1 min on 16 vCPUs (Intel Xeon).", "Together these used 81 vCPU-minutes."]}}